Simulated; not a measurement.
{"formula": "TiC", "space_group": "Fm-3m", "property": "relaxed structure and ground state", "method": {"name": "PBE+D3", "program": "dft", "in_general": "The crystal is relaxed with density functional theory in a plane-wave PAW code, using PBE+D3, with spin. That is PBE, a GGA functional, with the D3(BJ) correction for dispersion forces. DFT starts from a learned potential's guess (PET-MAD or PET-OMat) where that lies near the starting structure, and from the starting structure too where the guess goes far. A few collinear magnetic orders are tried wherever a moment survives, and the relaxation keeps the starting symmetry unless such an order lowers it. All this is at 0 K, for perfectly ordered crystals, without zero-point energy, spin–orbit coupling or a Hubbard U."}, "structure": {"cell": {"a": 4.291}, "sites": [["Ti", "4a", 0, 0, 0], ["C", "4b", 0.5, 0.5, 0.5]], "relaxed_in": "PBE+D3", "starting_structure": "a measured one from the Crystallography Open Database", "before_relaxation": {"space_group": "Fm-3m", "cell": {"a": 4.328}, "sites": [["Ti", "4a", 0, 0, 0], ["C", "4b", 0.5, 0.5, 0.5]]}}, "values": {"volume_Å3_per_atom": 9.88, "density_g_per_cm3": 5.03, "formation_energy_eV_per_atom": -0.896, "band_gap_eV": 0.0, "magnetic_order": "none"}, "measured": ["Measured at an unlisted temperature: a = 4.328 Å (Acta Chemica Scandinavica A 32, 89, 1978; COD 9012564). The relaxed volume is 2.5% smaller."], "notes_on_the_results": {"notes": ["Relaxed TiC: space group Fm-3m, 2 atoms in the primitive cell, 9.88 Å³ per atom, 5.03 g/cm³", "Neighbours: Ti has 6 C at 2.15 Å and 12 Ti at 3.03 Å [TiC₆ octahedron]. C has 6 Ti at 2.15 Å.", "Formation energy: −0.896 eV per atom, from ω-Ti (space group P6/mmm; PBE+D3 puts this form 15 meV per atom lower than hcp Ti) and graphite (space group P6_3/mmc).", "Magnetism: no moments. No lower state came from starting with parallel spins.", "Band gap (PBE+D3): none, so it is a metal. Its electrons could fill whole bands, but these overlap the next by at least 1.12 eV. The density of states at the Fermi level, averaged over about 0.1 eV, is 0.14 per eV per atom."]}, "run_times": {"this_calculation": ["PBE+D3 single point, 4 runs (2 atoms): from 1 s (432 k-points, spin-polarised) to 2 s (14×14×14 k-mesh, spin-polarised, light settings) on 4 vCPUs (AMD EPYC), summing to 5 s.", "PBE+D3 relaxation, 2 runs (2 atoms): 3 s (16×16×16 k-mesh, 5 steps) and 3 s (22×22×22 k-mesh, 3 steps) on 4 vCPUs (AMD EPYC).", "PBE+D3 single point with band energies (2 atoms, 13×13×13 k-mesh, bands at 332 k-points): 1 s on 4 vCPUs (AMD EPYC).", "s-dftd3, D3 dispersion energies at several volumes (2 atoms): 1 s on 4 vCPUs (AMD EPYC).", "Together these used 52 vCPU-seconds."]}}